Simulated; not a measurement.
{"formula": "Ca2NiGa3", "space_group": "P6_3/mmc", "property": "Bader charges", "method": {"name": "r²SCAN, with Bader's analysis of the density", "program": "our DFT code", "known_error": "In our tests on over 100 crystals, our DFT code's and VASP's mean charges of an element differed by 0.01 e in the median, and by about 0.3 e at most, in perchlorates, where our DFT code's match a calculation with all the electrons."}, "notes": ["A Bader charge is not an oxidation state: in a salt it's usually smaller, and in an alloy it also counts how the atoms share the space.", "Our own script averages the atoms' charges, and gives any maximum of the density on a bond between two like atoms of a non-metal or metalloid to those atoms.", "Electrons between the atoms, as in an electride, count as an atom's unless the density has a maximum there."], "caution": "The crystal's structure or ground state is in some doubt; see the notes after the results.", "structure": {"cell": {"a": 5.541, "c": 8.399}, "sites": [["Ca", "4f", "1/3", "2/3", 0.0548], ["Ni", "2a", 0, 0, 0], ["Ga", "6h", 0.8408, 0.6816, 0.25]], "relaxed_in": "r²SCAN", "starting_structure": "a calculated one from the Alexandria database"}, "values": {"mean_charges_e": {"Ca": 1.29, "Ni": -0.71, "Ga": -0.63}, "mean_basin_volumes_Å3": {"Ca": 13.8, "Ni": 18.5, "Ga": 21.8}}, "ground_state": {"method": "r²SCAN", "program": "our DFT code", "energy_above_hull_meV_per_atom": 50, "magnetic_order": "none"}, "notes_on_the_results": {"notes": ["The remaining notes are on the crystal's structure and ground state.", "Another structure of this formula, one from Alexandria in space group Cm, lies 9 meV per atom below the crystal."]}, "run_times": {"this_property": ["Our DFT code, r²SCAN single point with Bader charges (12 atoms, 486 k-points): 52 s on 4 vCPUs (Intel Xeon)."]}}